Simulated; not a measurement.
{"formula": "Ti4WGa3", "space_group": "I4/mmm", "property": "plasma frequency and Fermi velocity", "method": {"name": "r²SCAN", "program": "The DFT code and BoltzTraP2 26.3.1", "known_error": "In our tests on 28 metals, its plasma frequencies missed the measured ones by 13% in the median and were mostly too high, most of all in the magnets Fe and FeSn, at 1.7 and 2.6 times the measured."}, "notes": ["BoltzTraP2 interpolated the bands from 957 irreducible k-points. The sums over the Fermi surface are at 300 K, without spin–orbit coupling. The plasma frequency is Drude's, unscreened. All electrons are taken to have one mean free path λ, which isn't calculated. Correlations that make electrons heavier are left out."], "structure": {"cell": {"a": 4.409, "c": 12.821}, "sites": [["Ti", "8g", 0, 0.5, 0.1233], ["W", "2a", 0, 0, 0], ["Ga", "2b", 0, 0, 0.5], ["Ga", "4e", 0, 0, 0.2423]], "relaxed_in": "r²SCAN", "starting_structure": "a calculated one from the Alexandria database"}, "values": {"plasma_frequency_eV": 2.42, "rms_fermi_velocity_1e5_m_per_s": 2.44, "resistivity_times_mean_free_path_1e-16_ohm_m2": 21.5, "lowest_plasma_frequency_eV": 2.28, "highest_plasma_frequency_eV": 2.49, "resistivity_times_mean_free_path_along_best_axis_1e-16_ohm_m2": 20.1, "resistivity_times_mean_free_path_along_worst_axis_1e-16_ohm_m2": 24.9}, "ground_state": {"method": "r²SCAN", "program": "dft", "energy_above_hull_meV_per_atom": 44, "magnetic_order": "none"}, "notes_on_the_results": {"notes": ["The plasma frequency is 2.49 eV in the ab plane and 2.28 along c, with a root mean square of 2.42. On their own k-mesh, these sums have 0.59 states per eV and atom at the Fermi level.", "The resistivity times λ is 20.1 × 10⁻¹⁶ Ω m² in the ab plane and 24.9 along c, with a harmonic mean of 21.5."]}, "run_times": {"this_property": ["r²SCAN single point with band energies, 2 runs (8 atoms, 400 k-points): 16 s (bands at 65 k-points) and 20 s (bands at 161 k-points) on 4 vCPUs (AMD EPYC).", "r²SCAN single point with band energies, 5 runs (8 atoms, 400 k-points): from 9 s (bands at 320 k-points) to 14 s (bands at 957 k-points) on 16 vCPUs (AMD EPYC), summing to 55 s.", "BoltzTraP2, band interpolation and Boltzmann transport, 4 runs (8 atoms, 6 bands): from 5 s (65 irreducible k-points) to 12 s (957 irreducible k-points) on 4 vCPUs (AMD EPYC), summing to 28 s.", "Together these used 19 vCPU-minutes."]}}